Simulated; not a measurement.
{"formula": "V4SiTe4S4", "space_group": "F-43m", "property": "effective masses", "method": {"name": "r²SCAN without spin–orbit coupling or phonons, as the bare bands' conductivity masses, averaged over each edge's carriers at 300 K", "program": "The DFT code and BoltzTraP2 26.3.1", "known_error": "We have no test on magnets or on bands as narrow as its holes', whose masses depend strongly on the functional, and whose real carriers often hop as small polarons."}, "notes": ["The distance to the next band is the least at one k-point, among the states within 0.1 eV of the edge.", "The masses are averaged over magnetic domains.", "Spin–orbit coupling on its heavy atoms can change the masses markedly.", "The moments are held in their order, which a real crystal may have lost at 300 K. Another order, even of nearly the same energy, can halve or double a heavy mass.", "The remaining notes are on the crystal's structure and ground state.", "r²SCAN can choose the wrong magnetic order, or give one to a crystal that really has none."], "caution": "Some of these results are doubtful; see the notes after them.", "values": {"electron_mass_mₑ": 1.6, "electron_density_of_states_mass_mₑ": 1.3, "effective_density_of_conduction_states_at_300_K_per_cm3": 3.6e+19, "distance_to_the_next_conduction_band_of_its_spin_eV": 0.16, "hole_mass_mₑ": 3.3, "hole_density_of_states_mass_mₑ": 3.7, "effective_density_of_valence_states_at_300_K_per_cm3": 1.8e+20, "distance_to_the_next_valence_band_of_its_spin_eV": 0.02}, "structure": {"cell": {"a": 10.699}, "sites": [["V", "16e", 0.4022, 0.4022, 0.4022], ["Si", "4a", 0, 0, 0], ["Te", "16e", 0.1349, 0.1349, 0.1349], ["S", "16e", 0.6168, 0.6168, 0.6168]], "relaxed_in": "r²SCAN", "starting_structure": "a calculated one, made by putting other elements into a structure from the Materials Project or the Crystallography Open Database and relaxing it with the learned potential PET-OMat"}, "ground_state": {"method": "r²SCAN", "program": "dft", "energy_above_hull_meV_per_atom": 69, "magnetic_order": "antiferromagnetic", "kind_of_order_is_decided_in_this_method": false}, "notes_on_the_results": {"notes": ["HSE06 puts a band edge in another valley, so the masses may differ from these.", "The gap of these bands, 0.32 eV, is well under HSE06's, 0.89, but HSE06 can overstate the gaps of such compounds, so either may be the nearer.", "The real crystal may be a metal, without these band edges.", "The magnetic cell is twice as large as the crystal's primitive cell. That folds the bands, so the next band can be the same one, brought from another wavevector.", "The remaining notes are on the crystal's structure and ground state.", "The magnetic order is undecided, since the states that were compared may fill their orbitals differently.", "In its magnetic order, a distortion strains the crystal by up to 1.0% and shifts atoms by up to 0.02 Å, which is averaged out in the structure that is given.", "Without a U, the gap in r²SCAN of a compound with moments on an open d shell can be several times too narrow."]}, "run_times": {"this_property": ["r²SCAN single point with band energies, 6 runs (26 atoms, 64 k-points, spin-polarised): from 28 s (bands at 7 k-points) to 6.4 min (bands at 320 k-points) on 16 vCPUs (AMD EPYC), summing to 17 min.", "BoltzTraP2, band interpolation and Boltzmann transport (26 atoms, 18 bands, 219 irreducible k-points): 8 s on 4 vCPUs (AMD EPYC).", "Together these used 4.6 vCPU-hours."]}}